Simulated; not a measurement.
{"formula": "Si3N4", "space_group": "Fd-3m", "property": "the elastic constants, and the bulk, shear and Young's moduli, in a hybrid", "method": {"name": "small strains in a hybrid, starting from the crystal as relaxed in B3LYP", "program": "dft", "run_in": "B3LYP", "as_run": ["The DFT code strained the relaxed crystal in B3LYP. Its stresses are corrected for a coarse k-mesh by runs of r²SCAN."], "in_general": "The crystal is strained slightly along each independent direction, in the hybrid that relaxed it and its own magnetic order. Each cell's atoms are relaxed on a coarse k-mesh, and r²SCAN's change of stress on a fine one corrects for that, except in a magnetic or correlated insulator, or where a strain nearly closes r²SCAN's gap. The moduli are Hill's means at 0 K. The DFT code relaxes the crystal and each strained cell's atoms, and gives the stresses. Our own scripts combine them and fit the constants."}, "notes": ["The DFT code strained the relaxed crystal in B3LYP. Its stresses are corrected for a coarse k-mesh by runs of r²SCAN."], "structure": {"origin_choice": 2, "cell": {"a": 7.758}, "sites": [["Si", "8a", 0.125, 0.125, 0.125], ["Si", "16d", 0.5, 0.5, 0.5], ["N", "32e", 0.2575, 0.2575, 0.2575]], "relaxed_in": "B3LYP", "starting_structure": "a calculated one from the Open Quantum Materials Database"}, "values": {"bulk_modulus_in_GPa": 311, "shear_modulus_in_GPa": 269, "Young's_modulus_in_GPa": 626}, "notes_on_the_results": {"notes": ["Elastic constants in GPa (atoms relaxed under strains of about 1%): C₁₁ = 548, C₁₂ = 192, C₄₄ = 355.", "A polycrystal, by Hill's mean: bulk modulus 311 GPa, shear modulus 269 GPa, Young's modulus 626 GPa, Poisson's ratio 0.16.", "Held at the hybrid's lattice and not its own, and with its atoms relaxed, r²SCAN gives a bulk modulus of 307 GPa and a shear modulus of 268 GPa."]}, "run_times": {"this_calculation": ["r²SCAN relaxation in a fixed cell for the elastic constants (14 atoms, 6×6×6 k-mesh, 3 steps): 11 s on 4 vCPUs (AMD EPYC).", "r²SCAN relaxation in a fixed cell for the elastic constants, 2 runs (14 atoms, 6×6×6 k-mesh): 5 s (4 steps) and 7 s (3 steps) on 16 vCPUs.", "B3LYP relaxation in a fixed cell for the elastic constants, 2 runs (14 atoms, 3×3×3 k-mesh, 3 steps): 6 to 12 s each on 16 vCPUs.", "r²SCAN single point for the elastic constants, 4 runs (14 atoms): from 4 s (3×3×3 k-mesh) to 8 s (6×6×6 k-mesh) on 4 vCPUs (AMD EPYC), summing to 24 s.", "Together these used 10 vCPU-minutes."]}}